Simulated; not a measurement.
{"material": "amorphous Bi₅₅Pb₄₅ oxide", "nominal_atomic_percent": {"Bi": 24.18, "O": 56.04, "Pb": 19.78}, "how_its_cells_were_made": "The learned potential PET-MAD-S 1.6 cooled 6 melts of about 99 atoms (starting temperature 4100 to 4400 K) at 90 to 97 K/ps, with its pressure corrected to DFT's, to 45% of their starting temperature, and then to 300 K in a few ps. VASP, in r²SCAN+rVV10 without spin, then relaxed each glass's atoms and volume at 0 K. Springs kept the hot anions from pairing. So fast a quench leaves more disorder than a real glass has, and the composition may really crystallise or unmix.", "cell": "Number 6 of 6. One cell's values scatter about the glass's.", "atoms_in_the_cell": {"Bi": 24, "O": 56, "Pb": 20}, "structure": {"method": "A learned potential's quench, last relaxed in r²SCAN+rVV10 by our DFT code.", "cubic_cell_side_angstrom": 12.563, "positions_angstrom": {"Bi": [[1.91, 4.78, 6.15], [4.06, 3.67, 2.57], [9.97, 3.32, 4.97], [5.21, 12.47, 9.29], [11.76, 10.3, 2.63], [1.71, 2.05, 10.21], [9.02, 8.57, 0.94], [4.3, 10.59, 5.18], [10.09, 5.37, 11.98], [4.05, 1.42, 6.37], [8.11, 10.13, 4.0], [5.57, 10.2, 1.37], [10.92, 11.94, 5.69], [0.83, 9.31, 5.52], [6.27, 4.09, 5.47], [1.79, 11.66, 8.13], [10.68, 1.73, 11.33], [7.78, 0.78, 6.73], [11.45, 10.89, 11.64], [1.04, 8.21, 9.47], [7.01, 10.0, 7.46], [2.36, 10.82, 11.74], [9.79, 0.58, 2.21], [1.7, 5.08, 11.37]], "O": [[9.41, 6.89, 10.72], [12.15, 3.37, 5.81], [10.75, 2.21, 0.83], [4.32, 12.37, 4.1], [0.06, 2.88, 11.39], [3.32, 6.01, 10.34], [7.79, 2.85, 4.67], [0.62, 10.45, 0.35], [5.6, 9.95, 3.45], [3.54, 11.17, 9.26], [0.8, 10.21, 10.08], [7.51, 12.07, 4.4], [11.59, 8.21, 8.78], [2.58, 8.76, 11.73], [2.41, 7.28, 5.8], [2.59, 6.17, 0.51], [7.9, 10.14, 1.92], [3.81, 1.47, 8.57], [2.89, 12.14, 6.35], [11.39, 10.13, 6.67], [0.34, 7.09, 11.19], [2.96, 3.03, 11.58], [1.87, 3.84, 9.15], [6.33, 2.72, 7.19], [9.99, 8.53, 3.02], [10.63, 9.87, 0.81], [12.44, 0.67, 6.72], [8.67, 8.57, 8.44], [3.92, 4.99, 6.95], [7.94, 0.95, 8.85], [2.53, 4.89, 4.16], [5.16, 6.95, 4.85], [2.28, 2.6, 6.21], [10.64, 1.66, 3.87], [6.63, 10.34, 9.44], [5.65, 3.04, 0.99], [9.74, 12.45, 12.12], [6.18, 12.18, 1.06], [6.48, 2.61, 10.82], [8.39, 9.73, 11.65], [5.87, 12.03, 7.28], [11.7, 12.36, 1.88], [10.02, 11.2, 3.57], [0.1, 11.3, 4.65], [12.32, 0.34, 11.58], [4.87, 2.9, 4.41], [2.55, 9.89, 4.27], [3.51, 10.92, 1.17], [8.56, 5.76, 3.44], [9.72, 2.28, 6.79], [6.02, 4.87, 2.91], [1.78, 9.73, 7.3], [3.59, 1.58, 2.01], [8.67, 11.18, 7.13], [10.73, 6.54, 0.99], [8.17, 5.01, 0.19]], "Pb": [[7.73, 3.07, 9.09], [10.64, 6.48, 3.26], [7.92, 3.83, 2.25], [4.19, 7.24, 11.99], [7.38, 8.3, 10.37], [4.32, 7.21, 6.89], [3.15, 7.05, 3.71], [7.68, 11.87, 11.5], [10.0, 6.75, 8.58], [0.87, 7.85, 0.63], [6.64, 6.94, 3.13], [10.36, 10.21, 8.59], [11.72, 2.47, 7.76], [6.19, 0.81, 3.15], [2.52, 12.16, 2.74], [0.38, 1.63, 0.97], [4.15, 4.07, 9.05], [6.13, 4.44, 11.9], [4.6, 1.35, 12.55], [0.74, 1.64, 4.85]]}}, "density": {"method": "The volume that VASP's r²SCAN+rVV10 gave after the learned potential's quench.", "known_error": "It was 4% from the measured density (root mean square) in 45 oxide glasses and dense films.", "g_per_cm3": 8.42}, "thermal_conductivity": {"method": "Calculated by the harmonic theory of Allen and Feldman, in r²SCAN+rVV10 without spin, by our plane-wave PAW DFT code. That relaxed the cell's atoms again at its volume, to 0.003 eV/Å, and found its force constants by perturbation theory, at 500 eV and Γ. They were interpolated to 4×4×4 wavevectors, with the long-ranged forces of the Born charges. A mode's diffusivity sums its couplings to the others by the heat flux, and we gave that sum's delta function a Gaussian's standard deviation of 0.62 meV, which is four spacings of the lower half of the modes. The modes have Bose–Einstein statistics, and the structure is frozen at every temperature. Anharmonicity, the long free paths of sound waves, any electrons' heat and a film's interfaces are left out.", "known_error": "It usually reads low, and it failed its check on films. For about 55 bulk oxide glasses at room temperature, it gave a median 0.8 of the measured value, and 0.65 to 1.1 for eight in ten. About a quarter of those were measured as diffusivities, which we multiplied by our own heat capacities. For 19 oxide and nitride films the median was 0.8 too, but that range was 0.5 to 1.6, and it predicted the changes between one laboratory's films no better than assuming none. In–Zn and In–Ga–Zn oxides read 0.45 to 0.75, and no oxide of Hf or Zr could be checked. Other temperatures are nearly unchecked, and the cold values can be much lower still, as Si₃N₄'s was at 100 K.", "at_300_k_w_per_m_k": 0.363, "along_x_y_and_z_at_300_k_w_per_m_k": [0.37, 0.353, 0.366], "by_temperature_w_per_m_k": {"100 K": 0.208, "150 K": 0.269, "200 K": 0.313, "250 K": 0.343, "300 K": 0.363, "400 K": 0.386, "500 K": 0.399, "600 K": 0.406}}, "dielectric_response": {"method": "Perturbation theory in r²SCAN+rVV10 by our DFT code, on a shifted 2×2×2 mesh, with the ions' part from the harmonic modes at Γ. One soft mode can dominate that part in a cell.", "known_error": "These weren't themselves checked against measurements. In 356 oxide cells both constants were a median 2% above those of a method in VASP, whose static constant erred by about 25% against measured oxides. That one was 1.6 to 1.8 times too high for five of nine films with much La or Zr, and only 0.4 to 0.6 of the four highest measured constants, those of Nb₂O₅, SrTa₂O₆, LaLuO₃ and a bismuth borate.", "electronic_dielectric_constant": 5.34, "static_dielectric_constant": 27.7, "mean_born_charges_e": {"Bi": 3.77, "O": -2.59, "Pb": 2.72}}, "run_times": ["r²SCAN+rVV10 relaxation, perturbation theory with a field and Allen–Feldman sums in our DFT code (100 atoms): 1,021 s on 16 vCPUs (AMD EPYC)."]}